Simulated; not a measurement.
{"formula": "HfMn2Ge2", "space_group": "I4/mmm", "property": "relaxed structure and formation energy", "method": {"name": "r²SCAN", "program": "dft", "known_error": "On magnetic metals in our tests, it missed measured formation enthalpies by 0.08 eV per atom and volumes by 2% on average. Its competing phases and elements may have used any of our builds. Put on one zero, their energies agreed within 0.13 meV per atom in nine of ten, but about one magnetic run in fifty ended in another state."}, "notes": ["A learned potential took the relaxation's first steps, and DFT finished it. No distortion of lower symmetry was looked for, except any that an order of spins or orbitals brings, so the crystal may be unstable against one.", "The values with spin–orbit coupling rest on a further run, with no atom moved and the spins started along c. All the others leave it out.", "The hull is built from a list of measured and predicted phases of these elements, in the same method. Most of those were relaxed by a learned potential and then loosely by DFT, which in a few left the potential's cell as it was.", "In our tests the cohesive energies of 22 transition metals missed by 0.4 eV per atom on average, and a compound carries its elements' errors in proportion.", "The states at the Fermi level are averaged over about 0.1 eV.", "The formation energy is relative to hcp Hf, antiferromagnetic δ-Mn (lower in r²SCAN than its usual form) and diamond Ge.", "Our list of phases has no other structure of this formula, so none was compared.", "r²SCAN can give a metal moments that are too large, or that the real one lacks, and can choose the wrong order."], "values": {"formation_energy_eV_per_atom": -0.331, "energy_above_hull_meV_per_atom": 110, "cohesive_energy_eV_per_atom": 4.45, "band_gap_eV": 0.0, "states_at_fermi_level_per_eV_per_atom": 0.46, "unenhanced_sommerfeld_coefficient_mJ_per_K2_per_mol_of_atoms": 1.08, "density_g_per_cm3": 9.34, "volume_Å3_per_atom": 15.41, "magnetic_order": "ferromagnetic", "kind_of_order_is_decided_in_this_method": true, "net_moment_μB_per_formula_unit": 4.91, "formation_energy_with_spin_orbit_eV_per_atom": -0.329, "band_gap_with_spin_orbit_eV": 0.0, "states_at_fermi_level_with_spin_orbit_per_eV_per_atom": 0.43, "dimensions_of_bonding": 3, "is_polar": false, "nearest_neighbours_Å": {"Ge–Ge": 2.41, "Mn–Ge": 2.42, "Hf–Ge": 2.91}, "neighbours": {"Hf": "8 Ge at 2.91 Å, 8 Mn at 3.32 Å and 4 Hf at 3.75 Å", "Mn": "4 Ge at 2.42 Å, 4 Mn at 2.65 Å and 4 Hf at 3.32 Å", "Ge": "1 Ge at 2.41 Å, 4 Mn at 2.42 Å and 4 Hf at 2.91 Å"}, "lowest_mixture_of_other_formulas": [{"formula": "HfMnGe", "space_group": "P-62m", "share_of_atoms": 0.6, "formation_energy_eV_per_atom": -0.632, "structure_is_from": "the Materials Project"}, {"formula": "Mn5Ge3", "space_group": "P6_3/mcm", "share_of_atoms": 0.32, "formation_energy_eV_per_atom": -0.193, "structure_is_from": "the Materials Project"}, {"formula": "Ge", "share_of_atoms": 0.08}], "energy_above_that_mixture_meV_per_atom": 110}, "structure": {"cell": {"a": 3.753, "c": 10.94}, "sites": [["Hf", "2a", 0, 0, 0], ["Mn", "4d", 0, 0.5, 0.25], ["Ge", "4e", 0, 0, 0.3901]], "relaxed_in": "r²SCAN", "before_relaxation": {"source": "a calculated one from the Open Quantum Materials Database", "space_group": "I4/mmm", "cell": {"a": 3.791, "c": 10.691}, "sites": [["Hf", "2a", 0, 0, 0], ["Mn", "4d", 0, 0.5, 0.25], ["Ge", "4e", 0, 0, 0.3868]]}}, "run_times": {"relaxation_and_ground_state": ["The learned potential PET-OMat, first guess at the structure, which DFT may not use (5 atoms): 8 s on 4 vCPUs (Intel Xeon).", "r²SCAN single point, 15 runs: from 5 s (5 atoms, 576 k-points, light settings) to 49 s (5 atoms, 1,600 k-points, spin-polarised) on 4 vCPUs, summing to 4.0 min.", "r²SCAN single point, 7 runs (spin-polarised): from 9 s (10 atoms, 288 k-points, light settings) to 50 s (20 atoms, 400 k-points) on 16 vCPUs, summing to 2.6 min.", "r²SCAN relaxation, 2 runs (5 atoms, 512 k-points, spin-polarised): 22 s (6 steps) and 34 s (5 steps) on 4 vCPUs (Intel Xeon).", "r²SCAN relaxation, 3 runs (spin-polarised): from 14 s (10 atoms, 240 k-points, 6 steps) to 20 s (20 atoms, 128 k-points, 5 steps) on 16 vCPUs, summing to 53 s.", "r²SCAN single point with band energies (5 atoms, 1,600 k-points, bands at 256 k-points, spin-polarised): 11 s on 16 vCPUs (AMD EPYC).", "r²SCAN single point with density of states (5 atoms, 243 k-points, 1,944-point k-mesh for the density of states, spin-polarised): 36 s on 4 vCPUs (Intel Xeon).", "r²SCAN+SOC single point with density of states (5 atoms, 243 k-points, 1,944-point k-mesh for the density of states): 41 s on 16 vCPUs (Intel Xeon).", "Together these used 92 vCPU-minutes."]}}